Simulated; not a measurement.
{"material": "Ti on BeTe(001)", "family": "semiconductors under one contact", "design": {"semiconductor": "BeTe", "face": "(001)", "contact": "Ti"}, "name": "Ti on BeTe(001)", "semiconductor": "BeTe", "semiconductor_face": "(001)", "contact": "Ti", "contact_structure": "hcp", "contact_space_group": "P6_3/mmc", "spin": "none, so any magnetic order is left out", "terminating_element": null, "segregated_element": null, "method": "Periodic cells of alternating semiconductor and contact, each with two interfaces and its own orientation of the contact, which takes the strain. The learned potential PET-MAD chose each cell's endings and arrangement. Our DFT code then relaxed all but the semiconductor's middle in r²SCAN (PAW, 480 eV). A barrier joins r²SCAN's Fermi level to the bulk's HSE06 band edges through the electrostatic potential in that middle, with spin–orbit coupling in the valence edge. It and the interface energy are means of the cell's two interfaces. The interface energy is against the bulk semiconductor and the strained contact, whose strain energy is the learned potential's, at the chemical potentials given, which are in the middle of any range that is left free, and against the pure element for any added atoms. That with no reservoir has each cell at the potentials that favour it least, of those that the two crystals allow. A relaxation has settled once its forces are under 0.12 eV/Å and the next step promises under 0.03 eV, or once they are under 0.35 eV/Å and two steps have gained under 0.03 eV.", "check_against_measurements": {"summary": "The calculated electron barriers were compared with 84 published values, for cleanly laid metals and a few silicides on 16 semiconductors, and their difference between two semiconductors under one contact was 0.42 eV off (root mean square), or 0.38 eV without two partly finished cases. Diamond, SiC, GaN and ZnO were then set aside, as their barriers had been 0.6 to 1.2 eV off in separate checks of changing the contact, and on the other eleven it was 0.30 eV off, against 0.58 eV for predicting none, with barriers that were 0.16 eV too low on average, and nearly 0.4 eV on ZnS, ZnTe and CdTe. The difference between two contacts on one III–V crystal was worse than predicting none, and so was that between two nitrides or other such compounds on Si or Ge. On Ge, counting a later comparison, six of the seven contacts that were calculated under 0.35 eV measure 0.49 to 0.60. The ordered alloys, InAs, GaSb, AlSb, AlP, BP, BAs, BeTe, CdSe, the polar faces of CdS, compound contacts on any of these but Si and Ge, hole barriers, interface energies and the effect of changing the face are unchecked.", "properties": {"electron barrier": {"bar": "missed, with an error in a change of 0.42 eV, against a bar of 0.40 and 1.50 for predicting no change, once two partly finished cases are counted", "least_change_taken_as_resolved": "0.45 eV"}}, "failed": {"a barrier's change between two contacts on one III–V crystal": "an error in a change of 0.22 eV, against a bar of 0.40 and 0.17 for predicting no change", "a barrier's change between two nitrides or other such compounds on Si or Ge": "an error in a change of 0.36 eV, against a bar of 0.40 and 0.26 for predicting no change"}}, "notes": ["every interface is clean and at 0 K; the search lets the outer 3 to 4 Å of each crystal mix, which for a reactive metal can take up most or all of the contact, as that may be only 11 Å thick", "the search is short and can miss the lowest arrangement, and the barriers have no image lowering or band bending", "the k-mesh is shifted to leave out the zone's centre, so states at a band's very edge aren't sampled; a negative barrier means that the Fermi level lies in the band, and its size is rough", "VASP supplied the band edges' small steps from the k-mesh to the true extrema, and the spin–orbit shift"], "caution": "Some of these results are doubtful; see the notes after them.", "electron_barrier_eV": 1.61, "hole_barrier_eV": 0.8, "hse06_band_gap_eV": 2.41, "interface_energy_J_per_m2": 0.04, "interface_energy_with_no_reservoir_J_per_m2": 0.45, "values_are": "means over the cells", "cells_without_a_result": 0, "barrier_standard_error_eV": 0.25, "barrier_standard_error_is": "from these cells' scatter", "chemical_potentials_against_the_elements_eV": {"Be": -0.47, "Te": -0.47, "Ti": 0.0}, "cells": [{"contact_face": "(10-11)", "contact_strains_percent": [4.4, -1.2], "area_angstrom2": 48.1, "formula": "Be22Te27Ti38", "electron_barrier_eV": 1.58, "hole_barrier_eV": 0.83, "interface_energy_J_per_m2": 0.05, "rough_electron_barriers_at_the_semiconductors_upper_and_lower_faces_from_the_field_in_its_middle_eV": [2.25, 0.91], "k_mesh": [6, 4, 1], "largest_force_eV_per_angstrom": 0.072, "relaxation_settled": true, "thickest_mixed_layer_angstrom": 0.2, "contact_atoms": 38, "contact_atoms_over_3.6_angstrom_from_the_semiconductors": 24, "structure_from_the_learned_potential": {"lattice_angstrom": [[4.002, 4.002, 0.0], [-8.005, 4.002, 0.0], [4.07, 0.364, 38.048]], "species": ["Ti", "Ti", "Ti", "Ti", "Ti", "Ti", "Ti", "Ti", "Ti", "Ti", "Ti", "Ti", "Te", "Te", "Te", "Be", "Be", "Be", "Te", "Te", "Te", "Be", "Be", "Be", "Te", "Te", "Te", "Be", "Be", "Be", "Te", "Te", "Te", "Be", "Be", "Be", "Te", "Te", "Te", "Be", "Be", "Be", "Te", "Te", "Te", "Be", "Be", "Be", "Te", "Te", "Te", "Be", "Be", "Be", "Te", "Te", "Te", "Be", "Te", "Te", "Ti", "Ti", "Te", "Ti", "Ti", "Ti", "Ti", "Ti", "Ti", "Ti", "Ti", "Ti", "Ti", "Ti", "Ti", "Ti", "Ti", "Ti", "Ti", "Ti", "Ti", "Ti", "Ti", "Ti", "Ti", "Ti", "Ti"], "cartesian_positions_angstrom": [[-3.184, 3.208, -15.825], [-6.016, 4.534, -15.89], [-0.342, 2.062, -15.7], [-0.954, 4.867, -15.567], [-3.682, 6.08, -15.498], [1.925, 3.787, -15.36], [-2.141, 1.919, -13.554], [-5.173, 2.947, -13.847], [4.099, 4.02, -13.56], [-5.803, 5.881, -13.472], [-2.959, 4.647, -13.391], [-0.106, 3.804, -13.345], [-0.016, 5.962, -11.396], [-3.985, 6.175, -11.27], [0.0, 1.893, -11.353], [-1.983, 6.016, -9.865], [-2.024, 1.993, -9.902], [-5.986, 5.992, -9.866], [-1.995, 3.994, -8.517], [1.981, 4.005, -8.505], [-5.977, 4.006, -8.481], [-0.004, 0.004, -7.078], [-0.004, 4.001, -7.067], [-3.986, 4.006, -7.058], [-3.998, 6.009, -5.676], [-0.002, 2.0, -5.677], [0.001, 6.001, -5.675], [-2.001, 2.001, -4.245], [-2.001, 6.004, -4.245], [2.001, 2.001, -4.245], [-2.001, 4.002, -2.83], [-6.004, 4.002, -2.83], [2.001, 4.002, -2.83], [0.0, 0.0, -1.415], [0.0, 4.002, -1.415], [-4.002, 4.002, -1.415], [0.0, 2.001, 0.0], [0.0, 6.004, 0.0], [-4.002, 6.004, 0.0], [-2.001, 6.004, 1.415], [2.001, 2.001, 1.415], [-2.001, 2.001, 1.415], [-6.004, 4.002, 2.83], [2.001, 4.002, 2.83], [-2.001, 4.002, 2.83], [0.0, 4.002, 4.245], [-4.002, 4.002, 4.245], [0.0, 0.0, 4.245], [-0.017, 5.997, 5.656], [-3.996, 6.006, 5.659], [-0.002, 2.0, 5.665], [-2.025, 1.929, 7.065], [-5.995, 6.023, 7.103], [-2.008, 6.053, 7.11], [-2.077, 3.981, 8.464], [-5.932, 4.027, 8.498], [2.146, 3.995, 8.512], [0.046, 3.876, 9.529], [-3.999, 6.339, 11.239], [0.02, 5.793, 11.298], [-5.638, 4.062, 11.2], [-2.382, 4.025, 11.275], [-0.049, 2.053, 11.425], [2.044, 2.464, 13.335], [-0.455, 3.956, 13.476], [-3.164, 5.2, 13.594], [-2.057, 1.648, 13.55], [-7.476, 4.13, 13.588], [-4.769, 2.919, 13.776], [-2.526, 3.536, 15.62], [-5.226, 4.96, 15.575], [0.122, 2.207, 15.57], [-0.027, 5.117, 15.914], [-2.705, 6.475, 15.948], [2.58, 3.793, 15.748], [-4.518, 3.178, 17.774], [-7.202, 4.494, 17.803], [-1.854, 1.804, 17.789], [-1.998, 4.689, 18.186], [-4.7, 6.029, 18.14], [0.669, 3.328, 18.143], [-2.436, 6.771, 20.016], [2.881, 4.088, 19.965], [0.231, 5.413, 19.944], [-4.0, 4.319, 20.334], [1.364, 1.598, 20.333], [-1.293, 2.941, 20.342]]}, "structure_relaxed_in_r2scan": {"lattice_angstrom": [[4.002, 4.002, 0.0], [-8.005, 4.002, 0.0], [4.12, 0.32, 38.016]], "species": ["Ti", "Ti", "Ti", "Ti", "Ti", "Ti", "Ti", "Ti", "Ti", "Ti", "Ti", "Ti", "Te", "Te", "Te", "Be", "Be", "Be", "Te", "Te", "Te", "Be", "Be", "Be", "Te", "Te", "Te", "Be", "Be", "Be", "Te", "Te", "Te", "Be", "Be", "Be", "Te", "Te", "Te", "Be", "Be", "Be", "Te", "Te", "Te", "Be", "Be", "Be", "Te", "Te", "Te", "Be", "Be", "Be", "Te", "Te", "Te", "Be", "Te", "Te", "Ti", "Ti", "Te", "Ti", "Ti", "Ti", "Ti", "Ti", "Ti", "Ti", "Ti", "Ti", "Ti", "Ti", "Ti", "Ti", "Ti", "Ti", "Ti", "Ti", "Ti", "Ti", "Ti", "Ti", "Ti", "Ti", "Ti"], "cartesian_positions_angstrom": [[-3.235, 3.23, -15.826], [-6.056, 4.591, -15.885], [-0.423, 2.07, -15.726], [-0.998, 4.875, -15.576], [-3.7, 6.108, -15.488], [1.897, 3.741, -15.402], [-2.167, 1.863, -13.607], [-5.229, 2.946, -13.861], [4.136, 4.048, -13.55], [-5.72, 5.856, -13.434], [-2.96, 4.584, -13.348], [-0.142, 3.735, -13.367], [-0.016, 5.988, -11.428], [-3.978, 6.169, -11.242], [0.034, 1.895, -11.344], [-1.962, 6.022, -9.877], [-2.012, 1.994, -9.927], [-5.971, 5.991, -9.853], [-1.988, 3.996, -8.522], [1.983, 4.012, -8.5], [-5.973, 4.001, -8.471], [-0.0, 0.001, -7.075], [-0.003, 4.003, -7.068], [-3.978, 4.005, -7.06], [-3.998, 6.008, -5.668], [-0.0, 2.001, -5.671], [0.002, 6.003, -5.666], [-2.001, 2.001, -4.245], [-2.001, 6.004, -4.245], [2.001, 2.001, -4.245], [-2.001, 4.002, -2.83], [-6.004, 4.002, -2.83], [2.001, 4.002, -2.83], [0.0, 0.0, -1.415], [0.0, 4.002, -1.415], [-4.002, 4.002, -1.415], [0.0, 2.001, 0.0], [0.0, 6.004, 0.0], [-4.002, 6.004, 0.0], [-2.001, 6.004, 1.415], [2.001, 2.001, 1.415], [-2.001, 2.001, 1.415], [-6.004, 4.002, 2.83], [2.001, 4.002, 2.83], [-2.001, 4.002, 2.83], [0.0, 4.002, 4.245], [-4.002, 4.002, 4.245], [0.0, 0.0, 4.245], [-0.018, 6.004, 5.651], [-3.995, 6.005, 5.656], [-0.002, 1.996, 5.657], [-2.028, 1.932, 7.059], [-5.997, 6.025, 7.091], [-2.003, 6.049, 7.11], [-2.062, 3.976, 8.466], [-5.961, 4.038, 8.505], [2.112, 3.994, 8.492], [0.038, 3.846, 9.555], [-4.024, 6.359, 11.197], [-0.027, 5.779, 11.278], [-5.64, 4.062, 11.219], [-2.483, 4.033, 11.272], [-0.057, 2.036, 11.443], [2.069, 2.501, 13.332], [-0.474, 3.94, 13.465], [-3.18, 5.207, 13.553], [-2.085, 1.601, 13.524], [-7.452, 4.138, 13.587], [-4.719, 2.922, 13.796], [-2.478, 3.545, 15.598], [-5.199, 4.956, 15.565], [0.159, 2.228, 15.563], [-0.002, 5.13, 15.895], [-2.673, 6.489, 15.907], [2.624, 3.826, 15.768], [-4.515, 3.174, 17.741], [-7.184, 4.491, 17.776], [-1.831, 1.818, 17.776], [-2.004, 4.692, 18.149], [-4.684, 6.046, 18.095], [0.679, 3.352, 18.104], [-2.457, 6.751, 19.982], [2.86, 4.077, 19.947], [0.258, 5.442, 19.935], [-4.023, 4.302, 20.294], [1.37, 1.594, 20.307], [-1.247, 2.969, 20.307]]}}, {"contact_face": "(10-11)", "contact_strains_percent": [7.0, -3.6], "area_angstrom2": 64.1, "formula": "Be32Te39Ti46", "electron_barrier_eV": 0.94, "hole_barrier_eV": 1.47, "interface_energy_J_per_m2": -0.07, "rough_electron_barriers_at_the_semiconductors_upper_and_lower_faces_from_the_field_in_its_middle_eV": [1.11, 0.77], "k_mesh": [6, 2, 1], "largest_force_eV_per_angstrom": 0.106, "relaxation_settled": true, "thickest_mixed_layer_angstrom": 2.5, "contact_atoms": 46, "contact_atoms_over_3.6_angstrom_from_the_semiconductors": 22, "structure_from_the_learned_potential": {"lattice_angstrom": [[4.002, 4.002, 0.0], [-8.005, 8.005, 0.0], [2.372, -4.101, 38.444]], "species": ["Ti", "Ti", "Ti", "Ti", "Ti", "Ti", "Ti", "Ti", "Te", "Ti", "Te", "Ti", "Ti", "Ti", "Ti", "Ti", "Te", "Ti", "Te", "Te", "Te", "Be", "Be", "Be", "Be", "Te", "Te", "Te", "Te", "Be", "Be", "Be", "Be", "Te", "Te", "Te", "Te", "Be", "Be", "Be", "Be", "Te", "Te", "Te", "Te", "Be", "Be", "Be", "Be", "Te", "Te", "Te", "Te", "Be", "Be", "Be", "Be", "Te", "Te", "Te", "Te", "Be", "Be", "Be", "Be", "Te", "Te", "Te", "Te", "Be", "Be", "Be", "Be", "Te", "Te", "Te", "Te", "Be", "Be", "Be", "Be", "Te", "Te", "Te", "Te", "Ti", "Ti", "Ti", "Ti", "Ti", "Ti", "Te", "Ti", "Ti", "Ti", "Ti", "Ti", "Ti", "Ti", "Ti", "Ti", "Ti", "Ti", "Ti", "Ti", "Ti", "Ti", "Ti", "Ti", "Ti", "Ti", "Ti", "Ti", "Ti", "Ti", "Ti", "Ti"], "cartesian_positions_angstrom": [[0.433, 3.001, -16.217], [2.597, 4.872, -16.005], [-3.412, 3.09, -16.074], [-1.428, 5.187, -16.07], [-4.252, 6.071, -15.85], [-2.216, 8.027, -15.833], [-3.994, 10.178, -15.841], [-6.223, 8.234, -15.693], [-1.51, 3.17, -14.052], [0.636, 5.068, -13.918], [2.007, 2.638, -14.029], [-6.04, 6.09, -13.756], [-2.267, 6.078, -13.716], [-4.16, 8.212, -13.699], [-0.204, 7.996, -13.655], [0.052, 0.339, -13.453], [-4.081, 6.062, -11.533], [1.946, 3.955, -11.523], [-0.061, 6.069, -11.404], [-3.876, 10.073, -11.397], [-0.009, 1.959, -11.11], [-2.067, 5.989, -9.995], [-5.981, 6.021, -9.894], [-5.958, 9.925, -9.833], [1.937, 6.068, -9.828], [-1.996, 7.988, -8.56], [-2.051, 4.053, -8.509], [-5.932, 7.969, -8.467], [1.984, 3.993, -8.478], [-7.97, 8.01, -7.079], [-0.032, 8.008, -7.071], [-0.05, 4.004, -7.073], [-3.947, 7.998, -7.052], [-0.004, 1.999, -5.685], [-0.003, 6.002, -5.681], [-3.999, 6.0, -5.666], [-3.994, 10.01, -5.679], [-6.004, 6.004, -4.245], [2.001, 2.001, -4.245], [2.001, 6.004, -4.245], [-2.001, 6.004, -4.245], [-6.004, 8.005, -2.83], [2.001, 4.002, -2.83], [-2.001, 4.002, -2.83], [-2.001, 8.005, -2.83], [0.0, 8.005, -1.415], [-4.002, 8.005, -1.415], [0.0, 0.0, -1.415], [0.0, 4.002, -1.415], [-4.002, 6.004, 0.0], [-4.002, 10.006, 0.0], [0.0, 2.001, 0.0], [0.0, 6.004, 0.0], [2.001, 6.004, 1.415], [-2.001, 6.004, 1.415], [-2.001, 10.006, 1.415], [2.001, 2.001, 1.415], [-2.001, 4.002, 2.83], [-2.001, 8.005, 2.83], [-6.004, 8.005, 2.83], [2.001, 4.002, 2.83], [0.0, 0.0, 4.245], [0.0, 4.002, 4.245], [-4.002, 4.002, 4.245], [-4.002, 8.005, 4.245], [-0.009, 1.995, 5.672], [0.008, 6.007, 5.67], [-3.998, 6.002, 5.666], [-4.011, 10.006, 5.669], [-6.005, 6.005, 7.055], [1.985, 1.997, 7.07], [-1.993, 6.011, 7.064], [2.0, 5.997, 7.091], [-1.969, 4.018, 8.494], [-6.002, 7.992, 8.492], [1.974, 3.976, 8.52], [-2.009, 8.018, 8.488], [-4.009, 11.984, 9.852], [-3.98, 4.014, 9.831], [-4.001, 8.02, 9.888], [-0.015, 4.006, 9.98], [-0.015, 1.863, 11.344], [0.073, 6.104, 11.29], [-4.112, 6.028, 11.303], [-4.069, 9.997, 11.417], [2.009, 5.875, 13.464], [-5.954, 5.881, 13.485], [-3.987, 8.02, 13.484], [1.87, 2.067, 13.572], [-3.967, 11.884, 13.623], [-0.856, 7.106, 13.798], [-0.278, 4.038, 14.027], [-2.975, 5.14, 13.702], [-5.935, 7.885, 15.515], [-4.014, 9.919, 15.59], [-2.559, 3.45, 15.7], [2.02, 4.054, 15.792], [-0.559, 5.661, 16.165], [-0.006, 1.875, 15.815], [-0.982, 8.949, 15.89], [-3.022, 6.998, 15.861], [-7.999, 7.931, 17.851], [-5.951, 9.896, 17.839], [-2.911, 4.966, 17.972], [-1.114, 7.124, 18.152], [-2.131, 1.982, 18.034], [-0.044, 3.932, 18.181], [-5.032, 6.962, 18.144], [-3.098, 9.029, 18.143], [-0.036, 1.943, 20.07], [2.024, 3.905, 20.082], [-3.002, 6.92, 20.247], [-5.004, 4.877, 20.248], [-2.005, 4.074, 20.453], [0.074, 5.975, 20.364], [-5.082, 8.963, 20.289], [-7.133, 6.977, 20.219]]}, "structure_relaxed_in_r2scan": {"lattice_angstrom": [[4.002, 4.002, 0.0], [-8.005, 8.005, 0.0], [2.68, -3.79, 38.26]], "species": ["Ti", "Ti", "Ti", "Ti", "Ti", "Ti", "Ti", "Ti", "Te", "Ti", "Te", "Ti", "Ti", "Ti", "Ti", "Ti", "Te", "Ti", "Te", "Te", "Te", "Be", "Be", "Be", "Be", "Te", "Te", "Te", "Te", "Be", "Be", "Be", "Be", "Te", "Te", "Te", "Te", "Be", "Be", "Be", "Be", "Te", "Te", "Te", "Te", "Be", "Be", "Be", "Be", "Te", "Te", "Te", "Te", "Be", "Be", "Be", "Be", "Te", "Te", "Te", "Te", "Be", "Be", "Be", "Be", "Te", "Te", "Te", "Te", "Be", "Be", "Be", "Be", "Te", "Te", "Te", "Te", "Be", "Be", "Be", "Be", "Te", "Te", "Te", "Te", "Ti", "Ti", "Ti", "Ti", "Ti", "Ti", "Te", "Ti", "Ti", "Ti", "Ti", "Ti", "Ti", "Ti", "Ti", "Ti", "Ti", "Ti", "Ti", "Ti", "Ti", "Ti", "Ti", "Ti", "Ti", "Ti", "Ti", "Ti", "Ti", "Ti", "Ti", "Ti"], "cartesian_positions_angstrom": [[0.359, 2.938, -16.168], [2.515, 4.873, -16.059], [-3.413, 2.938, -16.044], [-1.535, 5.071, -16.022], [-4.27, 6.052, -15.856], [-2.256, 8.04, -15.785], [-4.02, 10.195, -15.821], [-6.191, 8.24, -15.691], [-1.56, 3.123, -13.985], [0.516, 5.054, -13.994], [1.998, 2.677, -14.013], [-6.111, 6.131, -13.78], [-2.3, 6.16, -13.72], [-4.234, 8.254, -13.667], [-0.222, 8.091, -13.622], [0.021, 0.446, -13.47], [-4.082, 6.075, -11.498], [1.915, 3.962, -11.529], [-0.055, 6.064, -11.432], [-3.893, 10.111, -11.383], [0.006, 1.937, -11.074], [-2.052, 5.999, -10.009], [-5.989, 6.023, -9.908], [-5.92, 9.928, -9.806], [1.934, 6.066, -9.84], [-2.0, 7.993, -8.542], [-2.051, 4.05, -8.502], [-5.938, 7.965, -8.445], [1.969, 3.992, -8.455], [-7.979, 8.006, -7.079], [-0.029, 8.011, -7.081], [-0.054, 4.004, -7.067], [-3.953, 7.994, -7.055], [-0.006, 1.997, -5.664], [-0.008, 6.009, -5.664], [-4.0, 5.999, -5.651], [-3.994, 10.009, -5.661], [-6.004, 6.004, -4.245], [2.001, 2.001, -4.245], [2.001, 6.004, -4.245], [-2.001, 6.004, -4.245], [-6.004, 8.005, -2.83], [2.001, 4.002, -2.83], [-2.001, 4.002, -2.83], [-2.001, 8.005, -2.83], [0.0, 8.005, -1.415], [-4.002, 8.005, -1.415], [0.0, 0.0, -1.415], [0.0, 4.002, -1.415], [-4.002, 6.004, 0.0], [-4.002, 10.006, 0.0], [0.0, 2.001, 0.0], [0.0, 6.004, 0.0], [2.001, 6.004, 1.415], [-2.001, 6.004, 1.415], [-2.001, 10.006, 1.415], [2.001, 2.001, 1.415], [-2.001, 4.002, 2.83], [-2.001, 8.005, 2.83], [-6.004, 8.005, 2.83], [2.001, 4.002, 2.83], [0.0, 0.0, 4.245], [0.0, 4.002, 4.245], [-4.002, 4.002, 4.245], [-4.002, 8.005, 4.245], [0.004, 2.001, 5.656], [0.016, 6.008, 5.654], [-3.985, 6.003, 5.646], [-3.997, 10.011, 5.656], [-5.988, 6.01, 7.055], [2.002, 2.013, 7.072], [-1.985, 6.02, 7.063], [2.011, 6.017, 7.082], [-1.974, 4.035, 8.483], [-5.973, 8.001, 8.476], [1.984, 4.008, 8.495], [-2.011, 8.028, 8.479], [-3.985, 11.997, 9.83], [-3.997, 4.025, 9.84], [-3.988, 8.021, 9.926], [-0.002, 4.035, 9.95], [0.039, 1.905, 11.25], [-0.003, 6.116, 11.28], [-4.09, 6.002, 11.354], [-3.99, 10.045, 11.386], [2.106, 5.954, 13.372], [-5.94, 6.003, 13.523], [-4.057, 8.164, 13.498], [1.976, 2.184, 13.484], [-3.837, 12.045, 13.583], [-0.579, 7.5, 13.75], [-0.132, 4.032, 13.884], [-2.585, 5.485, 13.674], [-5.877, 8.114, 15.528], [-3.955, 10.131, 15.535], [-2.45, 3.484, 15.594], [2.14, 4.224, 15.675], [-0.623, 5.787, 15.816], [0.138, 2.056, 15.759], [-0.632, 9.247, 15.811], [-2.825, 7.433, 15.75], [-7.874, 8.161, 17.777], [-5.839, 10.17, 17.745], [-2.653, 5.329, 17.845], [-0.785, 7.368, 17.931], [-1.817, 2.278, 18.023], [0.215, 4.296, 18.011], [-4.825, 7.227, 18.063], [-2.845, 9.277, 18.035], [0.218, 2.236, 19.917], [2.228, 4.245, 20.005], [-2.755, 7.224, 20.068], [-4.654, 5.119, 20.039], [-1.666, 4.381, 20.317], [0.352, 6.307, 20.265], [-4.886, 9.219, 20.177], [-6.844, 7.097, 20.09]]}}, {"contact_face": "(10-11)", "contact_strains_percent": [6.2, -2.9], "area_angstrom2": 80.1, "formula": "Be38Te47Ti56", "electron_barrier_eV": 2.07, "hole_barrier_eV": 0.33, "interface_energy_J_per_m2": 0.11, "rough_electron_barriers_at_the_semiconductors_upper_and_lower_faces_from_the_field_in_its_middle_eV": [1.69, 2.45], "k_mesh": [6, 2, 1], "largest_force_eV_per_angstrom": 0.029, "relaxation_settled": true, "thickest_mixed_layer_angstrom": 0.6, "contact_atoms": 56, "contact_atoms_over_3.6_angstrom_from_the_semiconductors": 30, "structure_from_the_learned_potential": {"lattice_angstrom": [[4.002, 4.002, 0.0], [-12.007, 8.005, 0.0], [0.127, -3.393, 37.758]], "species": ["Ti", "Ti", "Ti", "Ti", "Ti", "Ti", "Ti", "Ti", "Ti", "Ti", "Te", "Ti", "Ti", "Ti", "Ti", "Ti", "Ti", "Ti", "Ti", "Te", "Te", "Te", "Be", "Te", "Te", "Be", "Be", "Be", "Te", "Te", "Te", "Te", "Te", "Be", "Be", "Be", "Be", "Be", "Te", "Te", "Te", "Te", "Te", "Be", "Be", "Be", "Be", "Be", "Te", "Te", "Te", "Te", "Te", "Be", "Be", "Be", "Be", "Be", "Te", "Te", "Te", "Te", "Te", "Be", "Be", "Be", "Be", "Be", "Te", "Te", "Te", "Te", "Te", "Be", "Be", "Be", "Be", "Be", "Te", "Te", "Te", "Te", "Te", "Be", "Be", "Be", "Be", "Be", "Te", "Te", "Te", "Te", "Te", "Be", "Be", "Be", "Be", "Te", "Te", "Te", "Te", "Te", "Ti", "Ti", "Ti", "Ti", "Ti", "Ti", "Ti", "Ti", "Te", "Ti", "Ti", "Ti", "Ti", "Ti", "Ti", "Ti", "Ti", "Ti", "Ti", "Ti", "Ti", "Ti", "Ti", "Ti", "Ti", "Ti", "Ti", "Ti", "Ti", "Ti", "Ti", "Ti", "Ti", "Ti", "Ti", "Ti", "Ti", "Ti", "Ti"], "cartesian_positions_angstrom": [[1.699, 4.2, -15.618], [-5.959, 8.647, -15.527], [-7.96, 10.621, -15.473], [-2.943, 7.355, -15.401], [-0.32, 6.654, -14.929], [-1.336, 4.146, -15.578], [-4.805, 5.284, -15.398], [-9.352, 8.037, -15.392], [0.323, 1.834, -15.44], [-7.461, 6.044, -14.875], [-1.924, 2.232, -13.687], [-2.736, 5.253, -13.553], [-4.844, 7.509, -13.371], [-9.777, 9.979, -13.37], [-6.003, 10.379, -13.358], [-7.614, 8.206, -13.245], [0.216, 3.922, -13.23], [-5.762, 4.305, -13.068], [-0.084, 0.299, -13.144], [-7.803, 5.811, -11.722], [-0.685, 6.053, -11.743], [-7.923, 10.237, -11.217], [-5.998, 8.698, -11.066], [-4.179, 5.905, -11.186], [0.39, 2.143, -11.158], [-6.123, 5.836, -9.745], [-2.159, 5.89, -9.719], [-9.961, 10.034, -9.408], [-6.052, 7.962, -8.644], [-1.988, 3.89, -8.535], [-9.974, 7.877, -8.494], [2.052, 4.151, -8.451], [-2.038, 7.906, -8.413], [0.025, 4.007, -7.109], [-8.066, 8.038, -7.095], [-11.98, 8.029, -7.069], [-4.06, 7.986, -7.087], [-3.911, 3.984, -7.072], [0.01, 2.019, -5.635], [-8.003, 5.997, -5.686], [-7.987, 10.008, -5.648], [-0.003, 6.002, -5.646], [-4.025, 5.998, -5.665], [-6.004, 10.006, -4.245], [-2.001, 6.004, -4.245], [-6.004, 6.004, -4.245], [2.001, 2.001, -4.245], [-2.001, 2.001, -4.245], [-10.006, 8.005, -2.83], [-2.001, 8.005, -2.83], [-6.004, 8.005, -2.83], [2.001, 4.002, -2.83], [-2.001, 4.002, -2.83], [-4.002, 8.005, -1.415], [0.0, 4.002, -1.415], [-4.002, 4.002, -1.415], [-8.005, 8.005, -1.415], [4.002, 4.002, -1.415], [-8.005, 6.004, 0.0], [0.0, 6.004, 0.0], [-4.002, 6.004, 0.0], [-8.005, 10.006, 0.0], [0.0, 2.001, 0.0], [-2.001, 6.004, 1.415], [2.001, 2.001, 1.415], [-2.001, 2.001, 1.415], [-6.004, 6.004, 1.415], [-6.004, 10.006, 1.415], [-2.001, 8.005, 2.83], [2.001, 4.002, 2.83], [-2.001, 4.002, 2.83], [-6.004, 8.005, 2.83], [-10.006, 8.005, 2.83], [0.0, 4.002, 4.245], [-8.005, 8.005, 4.245], [4.002, 4.002, 4.245], [-4.002, 4.002, 4.245], [-4.002, 8.005, 4.245], [0.043, 6.021, 5.666], [-8.026, 9.994, 5.684], [0.023, 1.995, 5.665], [-4.013, 6.008, 5.653], [-8.05, 5.994, 5.652], [-6.03, 9.955, 7.078], [-6.054, 5.935, 7.027], [1.98, 1.983, 7.1], [-1.981, 6.04, 7.072], [-1.936, 2.108, 7.102], [-10.027, 7.92, 8.53], [-6.101, 7.924, 8.524], [-5.919, 4.033, 8.495], [-2.004, 4.091, 8.54], [2.024, 4.02, 8.502], [0.0, 4.673, 9.566], [-3.953, 7.535, 9.428], [-8.088, 7.861, 9.99], [-8.045, 11.878, 9.904], [0.223, 6.423, 11.216], [-8.068, 9.861, 11.328], [-3.805, 6.286, 11.429], [-8.226, 6.316, 12.083], [0.093, 1.385, 11.732], [-1.856, 2.447, 13.388], [-9.723, 8.468, 13.324], [-3.904, 4.278, 13.285], [-1.588, 6.013, 13.39], [-5.796, 6.245, 13.544], [-6.497, 9.307, 13.61], [-8.608, 11.392, 13.736], [-3.75, 7.978, 13.61], [0.577, 4.185, 13.836], [-6.003, 4.312, 15.495], [-3.775, 2.627, 15.538], [-8.084, 6.376, 15.125], [-10.622, 7.337, 15.592], [-1.574, 0.989, 15.766], [-8.422, 9.181, 15.666], [1.015, 2.129, 15.641], [-3.493, 5.81, 15.592], [-5.57, 7.827, 15.734], [-1.275, 4.011, 15.877], [-8.752, 11.176, 17.587], [0.775, 4.553, 17.924], [-1.585, 6.302, 17.828], [-3.868, 7.957, 17.757], [-6.416, 9.542, 17.784], [-10.214, 8.74, 18.035], [-0.708, 2.164, 18.062], [-3.083, 3.842, 18.037], [-5.371, 5.508, 17.943], [-7.85, 6.979, 17.892], [1.303, 2.878, 20.154], [-1.149, 4.34, 20.019], [-3.431, 6.105, 20.037], [-5.908, 7.486, 19.934], [-8.24, 9.107, 19.932], [-0.064, 0.151, 20.011], [-2.7, 1.86, 20.288], [-4.898, 3.582, 20.175], [-7.424, 5.067, 20.075], [-9.713, 6.616, 20.172]]}, "structure_relaxed_in_r2scan": {"lattice_angstrom": [[4.002, 4.002, 0.0], [-12.007, 8.005, 0.0], [0.187, -3.34, 37.62]], "species": ["Ti", "Ti", "Ti", "Ti", "Ti", "Ti", "Ti", "Ti", "Ti", "Ti", "Te", "Ti", "Ti", "Ti", "Ti", "Ti", "Ti", "Ti", "Ti", "Te", "Te", "Te", "Be", "Te", "Te", "Be", "Be", "Be", "Te", "Te", "Te", "Te", "Te", "Be", "Be", "Be", "Be", "Be", "Te", "Te", "Te", "Te", "Te", "Be", "Be", "Be", "Be", "Be", "Te", "Te", "Te", "Te", "Te", "Be", "Be", "Be", "Be", "Be", "Te", "Te", "Te", "Te", "Te", "Be", "Be", "Be", "Be", "Be", "Te", "Te", "Te", "Te", "Te", "Be", "Be", "Be", "Be", "Be", "Te", "Te", "Te", "Te", "Te", "Be", "Be", "Be", "Be", "Be", "Te", "Te", "Te", "Te", "Te", "Be", "Be", "Be", "Be", "Te", "Te", "Te", "Te", "Te", "Ti", "Ti", "Ti", "Ti", "Ti", "Ti", "Ti", "Ti", "Te", "Ti", "Ti", "Ti", "Ti", "Ti", "Ti", "Ti", "Ti", "Ti", "Ti", "Ti", "Ti", "Ti", "Ti", "Ti", "Ti", "Ti", "Ti", "Ti", "Ti", "Ti", "Ti", "Ti", "Ti", "Ti", "Ti", "Ti", "Ti", "Ti", "Ti"], "cartesian_positions_angstrom": [[1.677, 4.243, -15.591], [-5.918, 8.689, -15.483], [-7.996, 10.555, -15.441], [-2.935, 7.366, -15.365], [-0.321, 6.627, -14.911], [-1.452, 4.116, -15.518], [-4.751, 5.269, -15.335], [-9.409, 7.978, -15.355], [0.285, 1.857, -15.37], [-7.41, 6.028, -14.858], [-1.973, 2.205, -13.598], [-2.736, 5.308, -13.499], [-4.818, 7.523, -13.353], [-9.8, 9.95, -13.34], [-6.01, 10.321, -13.301], [-7.614, 8.25, -13.31], [0.158, 3.86, -13.253], [-5.747, 4.279, -13.038], [-0.099, 0.276, -13.178], [-7.745, 5.887, -11.757], [-0.683, 6.009, -11.706], [-7.973, 10.24, -11.193], [-6.017, 8.68, -11.112], [-4.18, 5.881, -11.16], [0.424, 2.07, -11.144], [-6.118, 5.853, -9.723], [-2.169, 5.892, -9.692], [-9.95, 10.014, -9.369], [-6.051, 7.985, -8.67], [-1.988, 3.88, -8.527], [-9.983, 7.871, -8.453], [2.04, 4.14, -8.438], [-2.036, 7.91, -8.412], [0.017, 4.003, -7.09], [-8.061, 8.035, -7.074], [-11.997, 8.026, -7.044], [-4.057, 7.988, -7.084], [-3.913, 3.981, -7.06], [0.006, 2.017, -5.631], [-7.999, 5.999, -5.683], [-7.987, 10.006, -5.642], [-0.002, 5.999, -5.644], [-4.028, 6.001, -5.667], [-6.004, 10.006, -4.245], [-2.001, 6.004, -4.245], [-6.004, 6.004, -4.245], [2.001, 2.001, -4.245], [-2.001, 2.001, -4.245], [-10.006, 8.005, -2.83], [-2.001, 8.005, -2.83], [-6.004, 8.005, -2.83], [2.001, 4.002, -2.83], [-2.001, 4.002, -2.83], [-4.002, 8.005, -1.415], [0.0, 4.002, -1.415], [-4.002, 4.002, -1.415], [-8.005, 8.005, -1.415], [4.002, 4.002, -1.415], [-8.005, 6.004, 0.0], [0.0, 6.004, 0.0], [-4.002, 6.004, 0.0], [-8.005, 10.006, 0.0], [0.0, 2.001, 0.0], [-2.001, 6.004, 1.415], [2.001, 2.001, 1.415], [-2.001, 2.001, 1.415], [-6.004, 6.004, 1.415], [-6.004, 10.006, 1.415], [-2.001, 8.005, 2.83], [2.001, 4.002, 2.83], [-2.001, 4.002, 2.83], [-6.004, 8.005, 2.83], [-10.006, 8.005, 2.83], [0.0, 4.002, 4.245], [-8.005, 8.005, 4.245], [4.002, 4.002, 4.245], [-4.002, 4.002, 4.245], [-4.002, 8.005, 4.245], [0.036, 6.022, 5.667], [-8.023, 9.994, 5.689], [0.019, 1.994, 5.664], [-4.008, 6.008, 5.655], [-8.046, 5.996, 5.655], [-6.028, 9.956, 7.081], [-6.05, 5.934, 7.02], [1.98, 1.983, 7.096], [-1.982, 6.038, 7.064], [-1.94, 2.11, 7.088], [-10.029, 7.923, 8.54], [-6.098, 7.923, 8.535], [-5.917, 4.037, 8.477], [-1.999, 4.088, 8.525], [2.017, 4.019, 8.498], [-0.0, 4.622, 9.596], [-3.948, 7.556, 9.434], [-8.082, 7.855, 9.991], [-8.052, 11.865, 9.892], [0.196, 6.428, 11.197], [-8.123, 9.858, 11.332], [-3.733, 6.227, 11.391], [-8.268, 6.252, 12.049], [0.056, 1.368, 11.731], [-1.872, 2.424, 13.4], [-9.73, 8.42, 13.31], [-3.949, 4.263, 13.301], [-1.566, 5.97, 13.365], [-5.776, 6.282, 13.49], [-6.541, 9.245, 13.584], [-8.629, 11.39, 13.731], [-3.758, 7.932, 13.588], [0.586, 4.144, 13.768], [-5.994, 4.394, 15.441], [-3.768, 2.63, 15.472], [-8.103, 6.437, 15.031], [-10.647, 7.316, 15.577], [-1.563, 0.964, 15.739], [-8.47, 9.153, 15.642], [1.032, 2.139, 15.626], [-3.43, 5.786, 15.571], [-5.554, 7.81, 15.68], [-1.22, 4.046, 15.882], [-8.79, 11.12, 17.561], [0.818, 4.562, 17.831], [-1.564, 6.31, 17.722], [-3.855, 7.918, 17.63], [-6.473, 9.49, 17.726], [-10.221, 8.684, 18.019], [-0.692, 2.197, 18.047], [-3.052, 3.881, 17.962], [-5.376, 5.477, 17.904], [-7.882, 6.923, 17.839], [1.308, 2.939, 20.009], [-1.091, 4.495, 19.875], [-3.371, 6.161, 19.916], [-5.864, 7.534, 19.772], [-8.232, 9.073, 19.876], [0.016, 0.179, 19.968], [-2.579, 2.028, 20.18], [-4.812, 3.617, 20.1], [-7.379, 5.116, 20.06], [-9.717, 6.602, 20.135]]}}, {"contact_face": "(10-10)", "contact_strains_percent": [1.7, -3.6], "area_angstrom2": 80.1, "formula": "Be39Te48Ti65", "electron_barrier_eV": 1.85, "hole_barrier_eV": 0.56, "interface_energy_J_per_m2": 0.09, "rough_electron_barriers_at_the_semiconductors_upper_and_lower_faces_from_the_field_in_its_middle_eV": [2.12, 1.59], "k_mesh": [4, 4, 1], "largest_force_eV_per_angstrom": 0.06, "relaxation_settled": true, "thickest_mixed_layer_angstrom": 2.9, "contact_atoms": 65, "contact_atoms_over_3.6_angstrom_from_the_semiconductors": 35, "structure_from_the_learned_potential": {"lattice_angstrom": [[4.002, 8.005, 0.0], [-8.005, 4.002, 0.0], [1.635, -1.095, 40.499]], "species": ["Ti", "Ti", "Ti", "Ti", "Ti", "Ti", "Ti", "Ti", "Ti", "Ti", "Ti", "Ti", "Ti", "Ti", "Ti", "Be", "Ti", "Te", "Te", "Ti", "Te", "Te", "Ti", "Te", "Te", "Te", "Be", "Be", "Be", "Be", "Te", "Te", "Te", "Te", "Te", "Be", "Be", "Be", "Be", "Be", "Te", "Te", "Te", "Te", "Te", "Be", "Be", "Be", "Be", "Be", "Te", "Te", "Te", "Te", "Te", "Be", "Be", "Be", "Be", "Be", "Te", "Te", "Te", "Te", "Te", "Be", "Be", "Be", "Be", "Be", "Te", "Te", "Te", "Te", "Te", "Be", "Be", "Be", "Be", "Be", "Te", "Te", "Te", "Te", "Te", "Be", "Be", "Be", "Be", "Be", "Te", "Te", "Te", "Te", "Te", "Be", "Be", "Be", "Te", "Te", "Ti", "Te", "Te", "Te", "Ti", "Te", "Ti", "Ti", "Ti", "Ti", "Ti", "Ti", "Ti", "Ti", "Ti", "Be", "Ti", "Ti", "Ti", "Ti", "Ti", "Ti", "Ti", "Ti", "Ti", "Ti", "Ti", "Ti", "Ti", "Ti", "Ti", "Ti", "Ti", "Ti", "Ti", "Ti", "Ti", "Ti", "Ti", "Ti", "Ti", "Ti", "Ti", "Ti", "Ti", "Ti", "Ti", "Ti", "Ti", "Ti", "Ti", "Ti"], "cartesian_positions_angstrom": [[-1.976, 5.747, -17.007], [-4.691, 10.366, -16.944], [-7.199, 5.013, -17.009], [-3.459, 2.69, -16.819], [-6.155, 7.494, -16.424], [-0.495, 8.234, -16.312], [-3.408, 7.991, -16.125], [0.647, 5.814, -16.038], [-4.456, 5.115, -15.816], [-0.929, 3.397, -15.801], [-2.129, 10.723, -15.713], [2.3, 8.59, -15.412], [-7.054, 5.482, -14.537], [-1.689, 5.888, -14.44], [-4.849, 10.026, -14.222], [0.724, 7.218, -14.14], [-3.637, 2.126, -14.049], [-1.893, 8.603, -13.881], [-4.949, 7.224, -13.856], [0.7, 4.581, -13.66], [-5.305, 4.018, -13.268], [-1.08, 2.418, -13.085], [1.939, 7.885, -12.144], [-4.11, 10.174, -11.389], [-0.102, 6.009, -11.454], [0.064, 9.773, -11.163], [-2.039, 10.028, -9.854], [2.0, 5.957, -9.844], [-1.576, 6.034, -9.602], [-2.33, 2.004, -9.524], [-5.984, 4.061, -8.628], [-6.024, 7.929, -8.613], [-2.065, 8.02, -8.475], [-1.964, 4.04, -8.414], [2.048, 7.972, -8.424], [-4.117, 4.014, -7.094], [-4.138, 8.009, -7.091], [-7.855, 3.974, -7.086], [0.132, 4.01, -7.068], [-0.021, 8.014, -7.031], [-0.002, 10.021, -5.666], [-4.022, 6.009, -5.672], [-3.997, 9.995, -5.662], [0.017, 1.991, -5.674], [0.003, 6.005, -5.655], [2.001, 6.004, -4.245], [-2.001, 2.001, -4.245], [-2.001, 6.004, -4.245], [-2.001, 10.006, -4.245], [-6.004, 6.004, -4.245], [2.001, 8.005, -2.83], [-2.001, 4.002, -2.83], [-2.001, 8.005, -2.83], [-6.004, 4.002, -2.83], [-6.004, 8.005, -2.83], [-4.002, 8.005, -1.415], [0.0, 0.0, -1.415], [0.0, 4.002, -1.415], [0.0, 8.005, -1.415], [-4.002, 4.002, -1.415], [-4.002, 10.006, 0.0], [0.0, 2.001, 0.0], [0.0, 6.004, 0.0], [0.0, 10.006, 0.0], [-4.002, 6.004, 0.0], [-2.001, 6.004, 1.415], [-2.001, 10.006, 1.415], [-6.004, 6.004, 1.415], [2.001, 6.004, 1.415], [-2.001, 2.001, 1.415], [-2.001, 8.005, 2.83], [-6.004, 4.002, 2.83], [-6.004, 8.005, 2.83], [2.001, 8.005, 2.83], [-2.001, 4.002, 2.83], [0.0, 4.002, 4.245], [0.0, 8.005, 4.245], [-4.002, 4.002, 4.245], [-4.002, 8.005, 4.245], [4.002, 8.005, 4.245], [0.025, 6.001, 5.671], [-0.047, 10.011, 5.638], [-4.025, 5.995, 5.659], [-4.012, 10.013, 5.669], [0.047, 1.995, 5.648], [-1.998, 2.06, 6.931], [-2.01, 6.03, 7.06], [-2.041, 10.034, 7.138], [2.024, 5.97, 7.12], [-5.994, 5.889, 7.164], [-2.159, 3.959, 8.376], [-2.151, 8.025, 8.477], [1.986, 8.102, 8.436], [-5.834, 7.922, 8.608], [-5.974, 3.962, 8.674], [-0.039, 4.245, 9.171], [-0.106, 8.048, 9.571], [-0.041, 0.082, 9.783], [-0.11, 5.956, 10.842], [0.105, 1.947, 11.718], [1.869, 4.194, 11.632], [-0.451, 9.346, 11.792], [-2.966, 4.282, 11.866], [-4.542, 10.424, 11.66], [0.951, 7.183, 13.148], [-4.454, 6.819, 13.395], [-2.14, 2.133, 13.474], [-0.454, 4.584, 13.199], [-5.234, 3.599, 13.532], [-2.785, 9.069, 13.31], [0.982, 2.597, 14.306], [3.885, 7.93, 13.975], [2.498, 5.284, 14.353], [-2.796, 4.785, 14.539], [-0.472, 9.191, 14.608], [-1.39, 6.921, 14.477], [-1.078, 3.143, 16.0], [-3.443, 7.761, 15.854], [-2.568, 10.443, 15.788], [-5.157, 5.249, 15.856], [0.169, 5.742, 15.81], [1.734, 8.286, 15.678], [-0.846, 8.24, 17.065], [2.842, 6.126, 16.932], [-2.493, 5.428, 17.043], [1.674, 3.58, 16.865], [-3.776, 2.913, 16.529], [0.295, 0.851, 16.785], [0.984, 7.093, 18.758], [-3.084, 9.138, 18.428], [-0.299, 4.569, 18.511], [-4.453, 6.476, 18.66], [-1.913, 1.7, 18.361], [-5.601, 3.825, 18.408], [-1.766, 6.855, 19.421], [2.331, 4.801, 19.57], [-2.929, 4.118, 19.51], [0.79, 2.111, 19.351], [-0.466, 9.423, 19.532], [3.725, 7.55, 19.379], [0.144, 5.73, 21.126], [-3.59, 7.913, 21.256], [-1.012, 3.099, 21.294], [-5.167, 5.036, 20.931], [1.744, 8.621, 21.009], [-2.423, 10.451, 21.086], [-2.652, 5.467, 22.104], [1.754, 3.356, 21.984], [-3.683, 2.82, 22.029], [0.277, 0.722, 22.222], [-0.754, 8.196, 22.228], [2.821, 6.254, 21.97]]}, "structure_relaxed_in_r2scan": {"lattice_angstrom": [[4.002, 8.005, 0.0], [-8.005, 4.002, 0.0], [1.67, -1.09, 40.439]], "species": ["Ti", "Ti", "Ti", "Ti", "Ti", "Ti", "Ti", "Ti", "Ti", "Ti", "Ti", "Ti", "Ti", "Ti", "Ti", "Be", "Ti", "Te", "Te", "Ti", "Te", "Te", "Ti", "Te", "Te", "Te", "Be", "Be", "Be", "Be", "Te", "Te", "Te", "Te", "Te", "Be", "Be", "Be", "Be", "Be", "Te", "Te", "Te", "Te", "Te", "Be", "Be", "Be", "Be", "Be", "Te", "Te", "Te", "Te", "Te", "Be", "Be", "Be", "Be", "Be", "Te", "Te", "Te", "Te", "Te", "Be", "Be", "Be", "Be", "Be", "Te", "Te", "Te", "Te", "Te", "Be", "Be", "Be", "Be", "Be", "Te", "Te", "Te", "Te", "Te", "Be", "Be", "Be", "Be", "Be", "Te", "Te", "Te", "Te", "Te", "Be", "Be", "Be", "Te", "Te", "Ti", "Te", "Te", "Te", "Ti", "Te", "Ti", "Ti", "Ti", "Ti", "Ti", "Ti", "Ti", "Ti", "Ti", "Be", "Ti", "Ti", "Ti", "Ti", "Ti", "Ti", "Ti", "Ti", "Ti", "Ti", "Ti", "Ti", "Ti", "Ti", "Ti", "Ti", "Ti", "Ti", "Ti", "Ti", "Ti", "Ti", "Ti", "Ti", "Ti", "Ti", "Ti", "Ti", "Ti", "Ti", "Ti", "Ti", "Ti", "Ti", "Ti", "Ti"], "cartesian_positions_angstrom": [[-1.999, 5.674, -16.975], [-4.689, 10.341, -16.928], [-7.252, 5.049, -16.973], [-3.465, 2.682, -16.803], [-6.156, 7.524, -16.384], [-0.518, 8.209, -16.308], [-3.428, 7.964, -16.109], [0.635, 5.84, -15.961], [-4.5, 5.112, -15.848], [-0.885, 3.33, -15.816], [-2.152, 10.709, -15.732], [2.261, 8.549, -15.349], [-7.083, 5.434, -14.514], [-1.751, 5.828, -14.44], [-4.933, 10.012, -14.239], [0.577, 7.264, -14.094], [-3.614, 2.104, -14.083], [-1.9, 8.554, -13.872], [-5.009, 7.221, -13.828], [0.664, 4.595, -13.637], [-5.217, 4.029, -13.3], [-1.094, 2.441, -13.078], [1.969, 7.869, -12.219], [-4.084, 10.193, -11.391], [-0.088, 6.016, -11.433], [0.07, 9.744, -11.176], [-2.02, 10.007, -9.851], [2.031, 5.99, -9.839], [-1.61, 6.039, -9.606], [-2.297, 2.014, -9.555], [-5.985, 4.048, -8.617], [-6.016, 7.953, -8.615], [-2.069, 8.021, -8.454], [-1.971, 4.036, -8.424], [2.043, 7.988, -8.413], [-4.118, 4.009, -7.087], [-4.132, 8.009, -7.081], [-7.866, 3.977, -7.08], [0.129, 4.015, -7.072], [-0.019, 8.018, -7.024], [-0.001, 10.023, -5.659], [-4.023, 6.005, -5.67], [-3.998, 9.999, -5.656], [0.021, 1.998, -5.675], [0.003, 6.008, -5.654], [2.001, 6.004, -4.245], [-2.001, 2.001, -4.245], [-2.001, 6.004, -4.245], [-2.001, 10.006, -4.245], [-6.004, 6.004, -4.245], [2.001, 8.005, -2.83], [-2.001, 4.002, -2.83], [-2.001, 8.005, -2.83], [-6.004, 4.002, -2.83], [-6.004, 8.005, -2.83], [-4.002, 8.005, -1.415], [0.0, 0.0, -1.415], [0.0, 4.002, -1.415], [0.0, 8.005, -1.415], [-4.002, 4.002, -1.415], [-4.002, 10.006, 0.0], [0.0, 2.001, 0.0], [0.0, 6.004, 0.0], [0.0, 10.006, 0.0], [-4.002, 6.004, 0.0], [-2.001, 6.004, 1.415], [-2.001, 10.006, 1.415], [-6.004, 6.004, 1.415], [2.001, 6.004, 1.415], [-2.001, 2.001, 1.415], [-2.001, 8.005, 2.83], [-6.004, 4.002, 2.83], [-6.004, 8.005, 2.83], [2.001, 8.005, 2.83], [-2.001, 4.002, 2.83], [0.0, 4.002, 4.245], [0.0, 8.005, 4.245], [-4.002, 4.002, 4.245], [-4.002, 8.005, 4.245], [4.002, 8.005, 4.245], [0.019, 6.003, 5.667], [-0.045, 10.012, 5.636], [-4.021, 5.998, 5.662], [-4.011, 10.011, 5.67], [0.049, 1.996, 5.645], [-1.996, 2.066, 6.923], [-2.001, 6.04, 7.054], [-2.035, 10.032, 7.13], [2.017, 5.987, 7.106], [-5.998, 5.899, 7.155], [-2.135, 3.966, 8.363], [-2.136, 8.025, 8.476], [1.981, 8.112, 8.429], [-5.817, 7.935, 8.611], [-5.977, 3.97, 8.659], [-0.028, 4.197, 9.201], [-0.095, 8.052, 9.591], [-0.047, 0.126, 9.766], [-0.137, 5.956, 10.854], [0.146, 1.968, 11.728], [1.885, 4.216, 11.604], [-0.43, 9.369, 11.793], [-2.944, 4.276, 11.864], [-4.595, 10.487, 11.663], [0.925, 7.228, 13.138], [-4.413, 6.85, 13.331], [-2.152, 2.111, 13.493], [-0.464, 4.602, 13.205], [-5.251, 3.623, 13.544], [-2.828, 9.132, 13.246], [1.035, 2.705, 14.299], [3.866, 7.98, 13.954], [2.516, 5.363, 14.325], [-2.828, 4.694, 14.535], [-0.513, 9.218, 14.61], [-1.443, 6.903, 14.498], [-1.043, 3.105, 16.038], [-3.509, 7.756, 15.819], [-2.625, 10.444, 15.741], [-5.166, 5.257, 15.81], [0.208, 5.726, 15.754], [1.714, 8.29, 15.677], [-0.904, 8.162, 17.04], [2.825, 6.125, 16.913], [-2.438, 5.417, 17.0], [1.686, 3.558, 16.89], [-3.781, 2.868, 16.562], [0.286, 0.811, 16.818], [0.977, 7.06, 18.692], [-3.098, 9.124, 18.39], [-0.292, 4.543, 18.512], [-4.436, 6.442, 18.607], [-1.866, 1.702, 18.388], [-5.634, 3.807, 18.444], [-1.766, 6.834, 19.436], [2.344, 4.757, 19.569], [-2.936, 4.09, 19.44], [0.807, 2.084, 19.319], [-0.468, 9.396, 19.447], [3.715, 7.51, 19.353], [0.185, 5.732, 21.131], [-3.571, 7.917, 21.253], [-0.978, 3.122, 21.22], [-5.133, 5.076, 20.91], [1.72, 8.576, 20.991], [-2.418, 10.429, 21.076], [-2.628, 5.448, 22.035], [1.773, 3.381, 21.956], [-3.68, 2.81, 21.925], [0.281, 0.731, 22.099], [-0.743, 8.171, 22.183], [2.847, 6.236, 21.962]]}}], "notes_on_the_results": {"notes": ["in cells 1, 2, 3 and 4 the two interfaces together are rich in the semiconductor's anions, as the search could choose among a face's endings and add atoms; a real contact with fewer to draw on could have another barrier", "at hole barriers under 0.00 eV the Fermi level is inside r²SCAN's own valence band, whose holes may hold the barrier up", "in 2 of its 4 cells the two crystals have mixed, so the interface isn't abrupt: the barrier there is that of the mixed layer found, and not of the contact's own crystal and face, and the interface energy includes the heat of that reaction, as far as this thin cell and short search let it go", "the search could add or remove atoms at the chemical potentials given, as if from a reservoir, and the interface energy includes what that gained; had the two crystals been their only source, with pure elements left over, the same cells would give 0.45 J/m², or less if those elements reacted in turn"]}, "run_times": ["structure search with the learned potential PET-MAD, 8 runs (87 to 209 atoms): 395 to 1,476 s each on 16 vCPUs (AMD EPYC, Intel Xeon).", "r²SCAN relaxation in our DFT code, 4 runs (87 to 152 atoms): 221 to 340 s each on 16 vCPUs (AMD EPYC, Intel Xeon).", "r²SCAN single point in our DFT code (87 atoms): 616 s on 16 vCPUs (Intel Xeon).", "r²SCAN single point in our DFT code, 2 runs (117 to 141 atoms): 109 to 146 s each on 16 vCPUs (AMD EPYC).", "r²SCAN single point in our DFT code (152 atoms): 181 s on 60 vCPUs (AMD EPYC)."]}